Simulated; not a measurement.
{"formula": "Na3PaSn2Te6", "space_group": "C2/m", "property": "effective masses", "method": {"name": "r²SCAN+rVV10 without spin–orbit coupling or phonons, as the bare bands' conductivity masses, averaged over each edge's carriers at 300 K", "program": "The DFT code and BoltzTraP2 26.3.1"}, "notes": ["A carrier's mass is the harmonic mean over directions.", "The distance to the next band is the least at one k-point, among the states within 0.1 eV of the edge.", "A density-of-states mass gives the effective density of states at 300 K, and can lie under the conductivity mass where a band isn't parabolic.", "Values are capped at 50 mₑ. A heavier mass is only rough, and the interpolation's noise can make it far too light.", "In reality an actinide's 5f bands are much changed by spin–orbit coupling and by correlation, which are left out, so the figures for any edge that is made of them are only a rough guide.", "Coordinates of k are in the reciprocal axes of the conventional cell.", "The remaining notes are on the crystal's structure and ground state.", "Few compounds of Pa have been made, so a missing competing phase is likelier than usual.", "Without spin–orbit coupling, a narrow gap in r²SCAN+rVV10 of a compound of Sb, Te, Hg or Tl can be too wide as well as too narrow.", "With spin–orbit coupling a gap in r²SCAN+rVV10 is usually too narrow, so it needn't be nearer the real one than the gap without."], "caution": "Some of these results are doubtful; see the notes after them.", "values": {"electron_mass_mₑ": "over 50", "electron_masses_by_direction_mₑ": {"at 5° from a": "over 50", "along b": "over 50", "at 5° from the normal to the ab plane": "over 50"}, "electron_density_of_states_mass_mₑ": 22, "effective_density_of_conduction_states_at_300_K_per_cm3": 2.7e+21, "conduction_bottom_at": "zone-boundary point k = (0, 1, 0.5)", "distance_to_the_next_conduction_band_eV": 0.06, "hole_mass_mₑ": 0.59, "hole_masses_by_direction_mₑ": {"along a": 0.36, "along b": 0.51, "normal to the ab plane": 2.8}, "hole_density_of_states_mass_mₑ": 1.6, "effective_density_of_valence_states_at_300_K_per_cm3": 5.3e+19, "valence_top_at": "zone-boundary point k = (0, 1, 0)", "distance_to_the_next_valence_band_eV": 0.34}, "structure": {"cell": {"a": 7.821, "b": 13.558, "c": 7.687, "beta": 109.9}, "sites": [["Na", "2a", 0, 0, 0], ["Na", "4g", 0, 0.3266, 0], ["Pa", "2d", 0, 0.5, 0.5], ["Sn", "4h", 0, 0.1652, 0.5], ["Te", "4i", 0.2594, 0, 0.7343], ["Te", "8j", 0.2376, 0.3402, 0.7341]], "relaxed_in": "r²SCAN+rVV10", "starting_structure": "a calculated one from the Alexandria database"}, "ground_state": {"method": "r²SCAN+rVV10", "program": "dft", "energy_above_hull_meV_per_atom": 0, "magnetic_order": "none"}, "notes_on_the_results": {"notes": ["Electrons, whose edge lies at the zone-boundary point k = (0, 1, 0.5): 52 mₑ at 5° from a, 61 along b and 300 at 5° from the normal to the ab plane, with a harmonic mean of 77. Their density-of-states mass, with all bands and valleys, is 22.4 mₑ. At the edge's own wavevector, the next band lies 0.08 eV higher. Among the states within 0.1 eV of the edge, that vertical distance falls to about 0.06 eV."], "on_the_method": {"known_error": "We have no test on bands as narrow as its electrons', whose masses depend strongly on the functional, and whose real carriers often hop as small polarons."}}, "run_times": {"this_property": ["r²SCAN+rVV10 single point with band energies, 6 runs (12 atoms, 4×4×4 k-mesh): from 6 s (bands at 46 k-points) to 30 s (bands at 285 k-points) on 16 vCPUs, summing to 1.9 min.", "BoltzTraP2, band interpolation and Boltzmann transport (12 atoms, 9 bands, 821 irreducible k-points): 26 s on 4 vCPUs (Intel Xeon).", "Together these used 31 vCPU-minutes."]}}